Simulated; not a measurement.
{"formula": "Cs2KF4", "space_group": "I4/mmm", "property": "band gap", "method": {"name": "HSE06, without phonons or spin–orbit coupling", "program": "dft", "known_error": "In our tests HSE06 and r²SCAN disagreed on which magnets are half-metals, as on Co₂MnSi and Co₂FeSi, and we have no test of one spin's gap against measurement."}, "notes": ["HSE06 exaggerates a metal's splitting of the spins, and can make a half-metal of one that really has no such gap, or no moments.", "The calculation keeps the crystal's symmetry, so it could miss a gap that needs orbitals or charges to order, or atoms to pair.", "The remaining notes are on the crystal's structure and ground state.", "r²SCAN can give a metal moments that are too large, or that the real one lacks, and can choose the wrong order."], "caution": "The crystal's structure or ground state is in some doubt; see the notes after the results.", "values": {"band_gap_eV": 0.0, "gap_of_one_spin_eV": 8.1, "sizes_of_the_largest_moments_within_atomic_spheres_μB": {"F": 0.34}}, "structure": {"cell": {"a": 4.847, "c": 14.769}, "sites": [["Cs", "4e", 0, 0, 0.3632], ["K", "2a", 0, 0, 0], ["F", "4c", 0, 0.5, 0], ["F", "4e", 0, 0, 0.1727]], "relaxed_in": "r²SCAN", "starting_structure": "a calculated one from the Alexandria database"}, "ground_state": {"method": "r²SCAN", "program": "dft", "energy_above_hull_meV_per_atom": 112, "band_gap_eV": 0.0, "magnetic_order": "ferromagnetic", "kind_of_order_is_decided_in_this_method": false}, "notes_on_the_results": {"notes": ["It is a half-metal in HSE06: the majority spin has a gap of 8.10 eV, with the Fermi level about 1.0 eV above the gap's lower edge.", "In r²SCAN it is a half-metal too.", "The remaining notes are on the crystal's structure and ground state.", "The magnetic order is undecided, since the lowest states are too close to rank with confidence.", "The crystal's carriers and moments are those of holes in its anions' p bands. A functional without exact exchange spreads such holes too far, and so can a hybrid on the same symmetric structure. A real crystal would probably trap them, on single anions or in bonds between two, and not be a magnetic metal."]}, "run_times": {"this_property": ["HSE06 single point with band energies (7 atoms, 147 k-points, bands at 9 k-points, spin-polarised): 65 s on 16 vCPUs (Intel Xeon)."]}}